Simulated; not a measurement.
{"title": "The residual resistivity of Ta (bcc) with Nb on sites of Ta, 25.0 for each 100 of all its sites", "composition, at.%": {"Ta": 75.0, "Nb": 25.0}, "the perfect crystal": "Ta (bcc), Im-3m (229)", "series": ["The residual resistivity of Ta (bcc) with Nb on sites of Ta", "The residual resistivity of Ta (bcc) with defects, about 25 for each 100 of all the crystal's sites", "The residual resistivity of metals with Nb on sites of the host, about 25 for each 100 of all the crystal's sites"], "method": "The Kubo–Greenwood formula, summed by our own script on the levels and velocities of plane-wave PAW DFT in VASP 6.6.1, in r²SCAN, PBEsol and LDA, all on structures that PBEsol relaxed at 400 eV on 2×2×2 k-points. Each method has one self-consistent run on each cell, on 8 other inequivalent k-points, at 400 eV, with a Gaussian smearing of 0.1 eV and the PBE PAW datasets Nb_pv and Ta. The runs have no spin, and no moments were tried. A periodic cell conducts perfectly by itself, so each one's conductivity, as a mean over directions, was summed with an added scattering rate η of 0.1 to 0.5 eV (a Lorentzian's half width), and fitted to 1/(ρ + aη) + cη. The result is the cells' mean ρ, and the extrapolation is our own. The atoms are at rest, so it leaves out phonons, as well as grain boundaries, surfaces, spin–orbit coupling and localisation beyond the cell.", "structures found by": "Three supercells of different shapes each had 200 Ta sites. In each, 50 random Ta atoms were replaced by Nb. Each cell was shaken and relaxed on the learned potential PET-MAD, and PBEsol then relaxed its atoms and its cell. The disorder is frozen in, and wasn't annealed. We didn't calculate whether the crystal would hold so much, or would hold it in this form, so a real film may instead have other defects, clusters or a second phase.", "our tests": "We compared about 680 of our results with about 3 defects for each 100 sites, in PBEsol, with the dilute limit by another method and program, which they needn't match exactly. In hosts with ample carriers, about 530 defects with no spin gave a median of 0.99 times that limit, with four fifths between 0.78 and 1.22 times, and all between 0.3 and 2.5. Another 70 weak scatterers, whose limit is under 5 µΩ·cm, gave 0.8 to 2.3 times, and 34 that were run with spin 0.2 to 1.9. In semimetals and other hosts with few carriers, 46 gave 0.1 to 3.3 times. That leaves out the cases that we call unresolved and ten whose guests lay in another place, and no larger amount was compared. The functionals share these errors, so their spread is no bound on them.", "lab check": "This method narrowly passed its lab check on crystals. r²SCAN (or PBEsol, for three with moments) was off by a factor of 1.32 on average, where our limit for passing is 1.35, against the measured residual resistivities of 21 crystals with 2 to 26% of vacancies or solutes. It gave 0.6 to 1.3 times the measured value, but 3.5 times for one nitride whose perfect crystal is unstable. It put in the right order all ten pairs that differ only in amount, and whose measured values differ by over 20%. None had interstitials or exchanged atoms, and none was of NiAl, TiN, Ru, Mo, Rh or Ir.", "doubts": ["Spin–orbit coupling, which these values lack, raised the resistivity of a lone defect of their sort by 37% in our other runs."], "results": {"r²SCAN": {"the residual resistivity, in µΩ·cm": 2.9, "the same from each cell alone, µΩ·cm": [3.0, 2.9, 2.7], "the same from η of 0.2 to 0.6 eV, µΩ·cm": 3.0, "the same for the perfect crystal, which should give zero, µΩ·cm": 0.0, "states at the Fermi level, per eV and atom": 1.2, "the perfect crystal's states there": 1.2}, "PBEsol": {"the residual resistivity, in µΩ·cm": 2.5, "the same from each cell alone, µΩ·cm": [2.6, 2.5, 2.4], "the same from η of 0.2 to 0.6 eV, µΩ·cm": 2.7, "the same for the perfect crystal, which should give zero, µΩ·cm": 0.0, "states at the Fermi level, per eV and atom": 1.3, "the perfect crystal's states there": 1.3}, "LDA": {"the residual resistivity, in µΩ·cm": 2.3, "the same from each cell alone, µΩ·cm": [2.4, 2.3, 2.2], "the same from η of 0.2 to 0.6 eV, µΩ·cm": 2.4, "the same for the perfect crystal, which should give zero, µΩ·cm": 0.0, "states at the Fermi level, per eV and atom": 1.3, "the perfect crystal's states there": 1.3}}, "the methods' range, as % of their mean": 23, "the resistivity over the number of defects for each 100 of all the sites, µΩ·cm": {"r²SCAN": 0.12, "PBEsol": 0.1, "LDA": 0.092}, "each element's rough share of the states at the Fermi level within the atoms' spheres, in r²SCAN, %": {"Ta": 77, "Nb": 23}, "the relaxed cells, in PBEsol": {"density, g/cm³": 15.0, "the perfect crystal's density, g/cm³": 17.1, "swelling over the perfect crystal with as many sites, % by volume (unsure by 0.5 points or more)": 0.3, "the largest principal strain of any cell against the perfect crystal, at equal volumes, % (unsure by up to 2 points)": 0.3, "rms move of the atoms from their sites, Å": 0.02, "shortest and typical distance from an atom of the first element to the nearest of the second, Å": {"Nb–Nb": [2.79, 2.83], "Nb–Ta": [2.8, 2.82], "Ta–Ta": [2.79, 2.82]}}, "the first cell": {"vectors, Å": [[-3.283, -6.549, -13.083], [3.261, -13.107, 6.551], [-14.755, -1.66, 4.912]], "atoms, Å": [["Nb", -11.5, -14.75, -4.9], ["Nb", -4.92, -8.19, -11.45], ["Nb", -9.86, -16.41, -3.28], ["Nb", -8.21, -14.75, -4.9], ["Nb", -3.29, -9.82, -9.8], ["Nb", -4.91, -14.75, -4.9], ["Nb", -16.39, -9.85, -6.54], ["Nb", -11.48, -8.21, -8.16], ["Nb", -14.78, -14.76, -1.62], ["Nb", -9.85, -13.11, -3.27], ["Nb", -6.57, -9.85, -6.52], ["Nb", -9.86, -16.4, 0.01], ["Nb", -8.23, -14.75, -1.62], ["Nb", -1.67, -8.18, -8.16], ["Nb", -4.91, -14.76, -1.61], ["Nb", -3.29, -13.11, -3.27], ["Nb", -3.31, -16.4, -0.01], ["Nb", -0.02, -16.37, 0.02], ["Nb", -13.11, -9.86, -3.26], ["Nb", -6.57, -6.56, -6.52], ["Nb", -4.93, -8.21, -4.9], ["Nb", -3.28, -6.57, -6.54], ["Nb", -9.85, -16.39, 3.29], ["Nb", -4.94, -11.47, -1.64], ["Nb", -3.3, -13.1, 0.01], ["Nb", -1.65, -11.46, -1.64], ["Nb", -0.01, -9.83, -3.26], ["Nb", -13.12, -6.56, -3.27], ["Nb", -11.49, -8.21, -1.65], ["Nb", -4.93, -4.9, -4.91], ["Nb", -3.29, -6.54, -3.26], ["Nb", -9.87, -16.39, 6.57], ["Nb", -4.94, -11.48, 1.65], ["Nb", -3.29, -9.82, -0.01], ["Nb", -4.93, -14.76, 4.9], ["Nb", 1.62, -11.47, 1.64], ["Nb", -13.1, -6.59, 0.02], ["Nb", -11.48, -4.91, -1.62], ["Nb", -13.13, -9.85, 3.28], ["Nb", -11.48, -8.21, 1.66], ["Nb", -6.56, -3.29, -3.26], ["Nb", -9.84, -9.84, 3.26], ["Nb", -11.49, -14.76, 8.18], ["Nb", -9.84, -13.11, 6.54], ["Nb", -1.66, -11.48, 4.93], ["Nb", -9.82, -3.29, -0.01], ["Nb", -9.84, -9.83, 6.57], ["Nb", -9.85, -13.13, 9.83], ["Nb", -8.21, -1.66, 1.63], ["Nb", -4.92, -1.64, 1.64], ["Ta", -9.85, -19.7, -3.26], ["Ta", -8.2, -18.02, -4.88], ["Ta", -6.57, -16.38, -6.52], ["Ta", -6.58, -19.68, -3.25], ["Ta", -4.95, -18.03, -4.88], ["Ta", -3.3, -16.39, -6.54], ["Ta", -1.66, -14.76, -8.17], ["Ta", -1.67, -18.01, -4.91], ["Ta", -14.79, -14.76, -4.92], ["Ta", -13.13, -13.1, -6.53], ["Ta", -14.77, -18.06, -1.62], ["Ta", -13.15, -16.38, -3.24], ["Ta", -9.85, -13.12, -6.55], ["Ta", -8.21, -11.47, -8.16], ["Ta", -6.58, -9.83, -9.83], ["Ta", -13.12, -19.65, 0.04], ["Ta", -11.49, -18.03, -1.64], ["Ta", -6.58, -13.13, -6.54], ["Ta", -4.94, -11.46, -8.17], ["Ta", -8.22, -18.03, -1.64], ["Ta", -6.55, -16.38, -3.25], ["Ta", -3.31, -13.11, -6.56], ["Ta", -1.66, -11.48, -8.18], ["Ta", -4.94, -18.06, -1.63], ["Ta", -3.29, -16.4, -3.27], ["Ta", -1.64, -14.74, -4.91], ["Ta", -0.03, -16.38, -3.27], ["Ta", -14.79, -8.21, -8.18], ["Ta", -14.76, -11.47, -4.89], ["Ta", -13.11, -9.84, -6.55], ["Ta", -13.15, -13.15, -3.26], ["Ta", -11.49, -11.47, -4.89], ["Ta", -9.87, -9.84, -6.53], ["Ta", -8.18, -8.2, -8.14], ["Ta", -6.56, -6.56, -9.83], ["Ta", -13.15, -16.4, 0.01], ["Ta", -11.49, -14.76, -1.61], ["Ta", -8.21, -11.46, -4.89], ["Ta", -4.95, -8.2, -8.17], ["Ta", -3.29, -6.54, -9.82], ["Ta", -11.49, -18.03, 1.66], ["Ta", -6.57, -13.12, -3.25], ["Ta", -4.94, -11.49, -4.91], ["Ta", -3.27, -9.85, -6.51], ["Ta", -8.22, -18.03, 1.63], ["Ta", -6.58, -16.39, 0.01], ["Ta", -1.64, -11.48, -4.91], ["Ta", -1.65, -14.76, -1.62], ["Ta", -0.01, -13.12, -3.24], ["Ta", -14.76, -8.21, -4.88], ["Ta", -13.13, -6.59, -6.56], ["Ta", -14.77, -11.47, -1.65], ["Ta", -11.49, -8.19, -4.89], ["Ta", -9.87, -6.56, -6.54], ["Ta", -13.13, -13.12, 0.01], ["Ta", -11.49, -11.51, -1.64], ["Ta", -9.83, -9.81, -3.26], ["Ta", -8.22, -8.2, -4.9], ["Ta", -4.92, -4.93, -8.19], ["Ta", -13.14, -16.41, 3.3], ["Ta", -11.49, -14.77, 1.64], ["Ta", -9.85, -13.1, 0.03], ["Ta", -8.23, -11.47, -1.64], ["Ta", -6.56, -9.83, -3.25], ["Ta", -8.21, -14.76, 1.66], ["Ta", -6.59, -13.12, 0.01], ["Ta", -3.31, -9.83, -3.29], ["Ta", -1.62, -8.18, -4.87], ["Ta", -6.58, -16.4, 3.27], ["Ta", -4.93, -14.77, 1.65], ["Ta", -1.67, -14.72, 1.64], ["Ta", 0.0, -13.08, 0.0], ["Ta", 1.61, -14.75, 1.64], ["Ta", -16.42, -6.55, -3.26], ["Ta", -14.76, -8.21, -1.63], ["Ta", -13.12, -9.87, 0.02], ["Ta", -9.83, -6.55, -3.26], ["Ta", -8.22, -4.92, -4.9], ["Ta", -13.1, -13.14, 3.27], ["Ta", -11.47, -11.5, 1.64], ["Ta", -9.86, -9.83, -0.02], ["Ta", -8.18, -8.2, -1.63], ["Ta", -6.57, -6.57, -3.26], ["Ta", -11.49, -14.76, 4.9], ["Ta", -9.85, -13.12, 3.27], ["Ta", -8.22, -11.47, 1.64], ["Ta", -6.58, -9.85, 0.01], ["Ta", -4.92, -8.17, -1.6], ["Ta", -1.65, -4.92, -4.92], ["Ta", -8.22, -14.74, 4.92], ["Ta", -6.58, -13.12, 3.28], ["Ta", -1.67, -8.17, -1.64], ["Ta", -3.3, -13.09, 3.3], ["Ta", -1.67, -11.46, 1.63], ["Ta", 0.0, -9.83, 0.01], ["Ta", -1.64, -14.76, 4.89], ["Ta", -0.04, -13.1, 3.27], ["Ta", -14.75, -4.95, -1.62], ["Ta", -14.76, -8.19, 1.65], ["Ta", -9.84, -6.59, 0.0], ["Ta", -8.18, -4.94, -1.62], ["Ta", -11.48, -11.47, 4.92], ["Ta", -8.19, -8.21, 1.64], ["Ta", -6.56, -6.56, 0.01], ["Ta", -4.92, -4.91, -1.61], ["Ta", -3.27, -3.26, -3.27], ["Ta", -8.2, -11.47, 4.92], ["Ta", -6.55, -9.85, 3.27], ["Ta", -4.92, -8.19, 1.64], ["Ta", -3.28, -6.53, 0.02], ["Ta", -1.64, -4.91, -1.64], ["Ta", -8.21, -14.76, 8.18], ["Ta", -6.56, -13.1, 6.55], ["Ta", -4.94, -11.46, 4.95], ["Ta", -3.29, -9.84, 3.29], ["Ta", -1.65, -8.21, 1.63], ["Ta", -0.01, -6.56, 0.0], ["Ta", -3.3, -13.12, 6.55], ["Ta", -0.02, -9.85, 3.28], ["Ta", -0.02, -13.12, 6.55], ["Ta", 1.63, -11.48, 4.93], ["Ta", -14.76, -4.96, 1.63], ["Ta", -13.11, -6.55, 3.3], ["Ta", -11.47, -4.91, 1.65], ["Ta", -13.15, -9.84, 6.56], ["Ta", -11.48, -8.21, 4.94], ["Ta", -9.85, -6.55, 3.27], ["Ta", -8.2, -4.94, 1.64], ["Ta", -6.54, -3.28, 0.02], ["Ta", -11.49, -11.48, 8.19], ["Ta", -8.21, -8.21, 4.89], ["Ta", -6.56, -6.56, 3.28], ["Ta", -4.93, -4.93, 1.65], ["Ta", -3.27, -3.27, 0.0], ["Ta", -1.63, -1.63, -1.67], ["Ta", -8.21, -11.5, 8.19], ["Ta", -6.56, -9.83, 6.55], ["Ta", -4.92, -8.2, 4.9], ["Ta", -3.29, -6.55, 3.27], ["Ta", -1.63, -4.92, 1.64], ["Ta", -0.01, -3.27, -0.02], ["Ta", -1.65, -8.19, 4.89], ["Ta", -0.02, -6.57, 3.28], ["Ta", -13.13, -3.31, 3.27], ["Ta", -13.13, -6.58, 6.55], ["Ta", -11.48, -4.93, 4.92], ["Ta", -9.84, -3.29, 3.29], ["Ta", -8.2, -4.95, 4.91], ["Ta", -6.56, -3.29, 3.28], ["Ta", -3.28, -6.55, -13.06]]}, "run_times": ["relaxations with the learned potential PET-MAD, and not DFT, 4 runs (200 atoms): 25 to 104 s each on 4 vCPUs (AMD EPYC, Intel Xeon).", "PBEsol relaxation, in VASP, 8 runs (200 atoms): 259 to 3,979 s each on 32 vCPUs (AMD EPYC, Intel Xeon).", "r²SCAN single point with optical matrix elements, in VASP, 6 runs (200 atoms): 3,419 to 8,349 s each on 32 vCPUs (AMD EPYC, Intel Xeon).", "PBEsol single point with optical matrix elements, in VASP, 6 runs (200 atoms): 925 to 4,733 s each on 32 vCPUs (AMD EPYC, Intel Xeon).", "LDA single point with optical matrix elements, in VASP, 6 runs (200 atoms): 1,363 to 4,611 s each on 32 vCPUs (AMD EPYC, Intel Xeon)."]}